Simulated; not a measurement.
{"formula": "Zn", "space_group": "P6_3/mmc", "property": "the optical frequencies, with the atoms that move in each", "method": {"name": "lattice dynamics at Γ, starting from the crystal as relaxed in LAK", "program": "VASP 6.6.1", "run_in": "LAK", "as_run": ["VASP calculated the vibrations at Γ from displacements in LAK, for the relaxed crystal."], "in_general": "The harmonic frequencies at the zone centre of the primitive cell are calculated in the ground state's own method and magnetic order, for a metal or an insulator. They leave out the longitudinal shift, anharmonicity and the rest of the zone, so they can't show that a crystal is stable. Against 15 or more crystals' measurements, r²SCAN's and HSE06's highest frequency was typically 2 or 3% off, more if soft. Our DFT code gives the force constants, or VASP the forces on displaced atoms, from which our own scripts take them. The scripts impose the crystal's symmetry and the acoustic sum rule, and find the modes."}, "notes": ["VASP calculated the vibrations at Γ from displacements in LAK, for the relaxed crystal."], "structure": {"cell": {"a": 2.669, "c": 4.946}, "sites": [["Zn", "2c", "1/3", "2/3", 0.25]], "relaxed_in": "LAK", "starting_structure": "a measured one from the Crystallography Open Database"}, "values": {"lowest_optical_vibration_at_Γ_in_cm⁻¹": 81, "highest_vibration_at_Γ_without_the_longitudinal_shift_in_cm⁻¹": 172}, "notes_on_the_results": {"notes": ["Optical vibrations at Γ in cm⁻¹: 81 (×2), 172.", "The root mean square of all the frequencies at Γ, with the three acoustic ones as zero, is 84 cm⁻¹."]}, "run_times": {"this_calculation": ["VASP, LAK forces in one displaced cell for Γ phonons, 4 runs (2 atoms, 7,488 k-points): 51 s to 2.4 min each on 16 vCPUs, summing to 6.2 min."]}}